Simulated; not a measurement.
{"formula": "PdV4Se8", "space_group": "F-43m", "property": "band gap", "method": {"name": "HSE06, without phonons or spin–orbit coupling", "program": "dft", "known_error": "In our tests HSE06 and r²SCAN disagreed on which magnets are half-metals, as on Co₂MnSi and Co₂FeSi, and we have no test of one spin's gap against measurement."}, "notes": ["HSE06 exaggerates a metal's splitting of the spins, and can make a half-metal of one that really has no such gap, or no moments.", "The calculation keeps the crystal's symmetry, so it could miss a gap that needs orbitals or charges to order, or atoms to pair.", "Spin–orbit coupling, which is left out, can open a gap in a partly filled 4d or 5d shell.", "The remaining notes are on the crystal's structure and ground state.", "Without a U, r²SCAN can turn an insulating sulfide or selenide with moments into a metal, as r²SCAN did GaV₄S₈ in our tests, though most such metals had no gap in HSE06 either.", "r²SCAN can give a metal moments that are too large, or that the real one lacks, and can choose the wrong order."], "values": {"band_gap_eV": 0.0, "gap_of_one_spin_eV": 0.83}, "structure": {"cell": {"a": 10.269}, "sites": [["Pd", "4a", 0, 0, 0], ["V", "16e", 0.3905, 0.3905, 0.3905], ["Se", "16e", 0.1381, 0.1381, 0.1381], ["Se", "16e", 0.6281, 0.6281, 0.6281]], "relaxed_in": "r²SCAN", "starting_structure": "a calculated one from the Alexandria database"}, "ground_state": {"method": "r²SCAN", "program": "dft", "energy_above_hull_meV_per_atom": 60, "band_gap_eV": 0.0, "magnetic_order": "ferromagnetic"}, "notes_on_the_results": {"notes": ["It is a half-metal in HSE06: the majority spin has a gap of 0.83 eV, with the Fermi level about 0.3 eV above the gap's lower edge.", "In r²SCAN it isn't a half-metal."]}, "run_times": {"this_property": ["HSE06 single point with band energies (13 atoms, 4×4×4 k-mesh, bands at 4 k-points, spin-polarised): 1.9 min on 16 vCPUs (AMD EPYC).", "HSE06 single point with band energies (13 atoms, 4×4×4 k-mesh, bands at 4 k-points, spin-polarised): 85 s on 32 vCPUs (AMD EPYC).", "PBEsol+U single point (13 atoms, 2×2×2 k-mesh, spin-polarised): 13 s on 4 vCPUs (Intel Xeon).", "PBEsol+U search for the lowest filling of the orbitals (13 atoms, 2×2×2 k-mesh, spin-polarised, light settings): 3.4 min on 4 vCPUs (AMD EPYC).", "PBEsol+U single point, 6 runs (13 atoms, 2×2×2 k-mesh, spin-polarised): 11 to 26 s each on 4 vCPUs (AMD EPYC), summing to 88 s.", "Together these used 95 vCPU-minutes."]}}